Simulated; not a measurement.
{"material": "amorphous P₀.₉Ca₀.₁O₂.₃₅ on GaN", "family": "amorphous insulators on GaN and silicon carbide", "design": {"channel": "GaN", "host": "P", "guest": "Ca", "share": 0.1, "nitrogen": 0}, "what": "one periodic stack of amorphous P₀.₉Ca₀.₁O₂.₃₅ and GaN(0001), with two interfaces", "formula": "Ca3Ga120H18N120O87P30", "method": "Quenched from the melt with the learned potential PET-MAD, and partly relaxed in r²SCAN with the channel's inner planes held. The barriers use this stack's line-up, HSE06 edges for the channel, and dielectric-dependent PBE0 edges for the vibrating glass. The channel is two mirrored halves, whose backs are capped with hydrogen and face each other across a gap.", "check_against_measurements": {"summary": "Barriers for holes were compared with 18 photoemission values from three groups, mostly of simple oxides on GaN. A change of insulator within one group's values was 0.63 eV off, against 1.03 eV for predicting no change, but among the metal oxides alone it was hardly better than predicting no change. Barriers for electrons failed the same check (1.6 eV off, no better than no change), and oxynitrides, the interface's own dipole and the other properties are unchecked.", "properties": {"barrier for holes": {"bar": "missed, with an error in a change of 0.63 eV, where 0.5 was allowed and predicting no change gives 1.03", "least_change_taken_as_resolved": "0.65 eV"}}, "failed": {"barrier for electrons": "an error in a change of 1.63 eV, against a bar of 0.50 and 1.60 for predicting no change"}}, "known_limit": "Against 12 measured cases on GaN and SiC, ten of this method's conduction edges were within about 0.8 eV, as often high as low. MgO's was about 3 eV too low, and that of an oxide of Al and Ti 1.5 eV too high. So a change in the barrier for electrons between insulators was no better than predicting none.", "caveats": ["By our own rule, a cell is partly crystallised if its cations' strongest Bragg peak is over half a perfect crystal's. Glassy ones have 0.15 to 0.4 of it, and some lie between.", "The hybrid's gaps of these glasses can miss those of real films by about 2 eV either way. Silica's is 9.9 eV against a measured 8.9 (Afanas'ev and Stesmans, 2000), and MgO's barriers on GaN are 2.3 eV for holes and 0.1 for electrons, against a measured 1.2 and 2.8 (Supardan and colleagues, 2019)."], "quench_ps": 13.8, "partly_crystallised": false, "strongest_bragg_peak_of_the_cations": 0.308, "barriers_ev": {"electrons": 5.422, "holes": 0.377}, "r2scan_gap_at_one_k_point_ev": 0.138, "largest_force_left_ev_angstrom": 0.084, "structure_from_learned_potential": {"lattice_angstrom": [[9.567, 5.524, 0.0], [-9.567, 5.524, 0.0], [0.0, 0.0, 50.766]], "sites_fractional": [["Ga", 0.0036, 0.4995, 0.5518], ["Ga", 0.1656, 0.8267, 0.5534], ["Ga", 0.0018, 0.9978, 0.552], ["Ga", 0.1655, 0.3275, 0.5525], ["Ga", 0.3341, 0.6663, 0.5494], ["Ga", 0.333, 0.1654, 0.551], ["Ga", 0.5024, 0.4968, 0.5531], ["Ga", 0.6623, 0.8267, 0.5527], ["Ga", 0.5028, 0.9989, 0.553], ["Ga", 0.6673, 0.3323, 0.5509], ["Ga", 0.8315, 0.6608, 0.5525], ["Ga", 0.8303, 0.1648, 0.5535], ["N", 0.1661, 0.6653, 0.538], ["N", 0.3331, 0.9957, 0.5415], ["N", 0.1656, 0.1631, 0.5384], ["N", 0.334, 0.4957, 0.5411], ["N", 0.5019, 0.8345, 0.5392], ["N", 0.4989, 0.3302, 0.5391], ["N", 0.6667, 0.6644, 0.5397], ["N", 0.8318, 0.9968, 0.5418], ["N", 0.6664, 0.1652, 0.5398], ["N", 0.8369, 0.4979, 0.5394], ["N", 0.9992, 0.8289, 0.5412], ["N", 0.9985, 0.3285, 0.541], ["Ga", 0.166, 0.6667, 0.5006], ["Ga", 0.3333, 0.9989, 0.502], ["Ga", 0.1665, 0.1663, 0.5008], ["Ga", 0.3337, 0.4987, 0.5017], ["Ga", 0.5008, 0.8343, 0.5011], ["Ga", 0.4998, 0.3332, 0.5011], ["Ga", 0.6666, 0.6664, 0.5015], ["Ga", 0.833, 0.9996, 0.5021], ["Ga", 0.6667, 0.1665, 0.5014], ["Ga", 0.8343, 0.5001, 0.5012], ["Ga", 0.0, 0.8324, 0.5019], ["Ga", 0.9997, 0.3326, 0.5018], ["N", 0.0, 0.5, 0.4889], ["N", 0.1667, 0.8333, 0.4889], ["N", 0.0, 0.0, 0.4889], ["N", 0.1667, 0.3333, 0.4889], ["N", 0.3333, 0.6667, 0.4889], ["N", 0.3333, 0.1667, 0.4889], ["N", 0.5, 0.5, 0.4889], ["N", 0.6667, 0.8333, 0.4889], ["N", 0.5, 0.0, 0.4889], ["N", 0.6667, 0.3333, 0.4889], ["N", 0.8333, 0.6667, 0.4889], ["N", 0.8333, 0.1667, 0.4889], ["Ga", 0.0, 0.5, 0.4504], ["Ga", 0.1667, 0.8333, 0.4504], ["Ga", 0.0, 0.0, 0.4504], ["Ga", 0.1667, 0.3333, 0.4504], ["Ga", 0.3333, 0.6667, 0.4504], ["Ga", 0.3333, 0.1667, 0.4504], ["Ga", 0.5, 0.5, 0.4504], ["Ga", 0.6667, 0.8333, 0.4504], ["Ga", 0.5, 0.0, 0.4504], ["Ga", 0.6667, 0.3333, 0.4504], ["Ga", 0.8333, 0.6667, 0.4504], ["Ga", 0.8333, 0.1667, 0.4504], ["N", 0.1667, 0.6667, 0.4378], ["N", 0.3333, 1.0, 0.4378], ["N", 0.1667, 0.1667, 0.4378], ["N", 0.3333, 0.5, 0.4378], ["N", 0.5, 0.8333, 0.4378], ["N", 0.5, 0.3333, 0.4378], ["N", 0.6667, 0.6667, 0.4378], ["N", 0.8333, 1.0, 0.4378], ["N", 0.6667, 0.1667, 0.4378], ["N", 0.8333, 0.5, 0.4378], ["N", 0.0, 0.8333, 0.4378], ["N", 1.0, 0.3333, 0.4378], ["Ga", 0.1667, 0.6667, 0.3992], ["Ga", 0.3333, 1.0, 0.3992], ["Ga", 0.1667, 0.1667, 0.3992], ["Ga", 0.3333, 0.5, 0.3992], ["Ga", 0.5, 0.8333, 0.3992], ["Ga", 0.5, 0.3333, 0.3992], ["Ga", 0.6667, 0.6667, 0.3992], ["Ga", 0.8333, 1.0, 0.3992], ["Ga", 0.6667, 0.1667, 0.3992], ["Ga", 0.8333, 0.5, 0.3992], ["Ga", 0.0, 0.8333, 0.3992], ["Ga", 1.0, 0.3333, 0.3992], ["N", 0.0, 0.5, 0.3866], ["N", 0.1667, 0.8333, 0.3866], ["N", 0.0, 0.0, 0.3866], ["N", 0.1667, 0.3333, 0.3866], ["N", 0.3333, 0.6667, 0.3866], ["N", 0.3333, 0.1667, 0.3866], ["N", 0.5, 0.5, 0.3866], ["N", 0.6667, 0.8333, 0.3866], ["N", 0.5, 0.0, 0.3866], ["N", 0.6667, 0.3333, 0.3866], ["N", 0.8333, 0.6667, 0.3866], ["N", 0.8333, 0.1667, 0.3866], ["Ga", 0.0, 0.5, 0.348], ["Ga", 0.1667, 0.8333, 0.348], ["Ga", 0.0, 0.0, 0.348], ["Ga", 0.1667, 0.3333, 0.348], ["Ga", 0.3333, 0.6667, 0.348], ["Ga", 0.3333, 0.1667, 0.348], ["Ga", 0.5, 0.5, 0.348], ["Ga", 0.6667, 0.8333, 0.348], ["Ga", 0.5, 0.0, 0.348], ["Ga", 0.6667, 0.3333, 0.348], ["Ga", 0.8333, 0.6667, 0.348], ["Ga", 0.8333, 0.1667, 0.348], ["N", 0.1667, 0.6667, 0.3354], ["N", 0.3333, 1.0, 0.3354], ["N", 0.1667, 0.1667, 0.3354], ["N", 0.3333, 0.5, 0.3354], ["N", 0.5, 0.8333, 0.3354], ["N", 0.5, 0.3333, 0.3354], ["N", 0.6667, 0.6667, 0.3354], ["N", 0.8333, 1.0, 0.3354], ["N", 0.6667, 0.1667, 0.3354], ["N", 0.8333, 0.5, 0.3354], ["N", 0.0, 0.8333, 0.3354], ["N", 1.0, 0.3333, 0.3354], ["H", 0.3333, 1.0, 0.3153], ["H", 0.1667, 0.1667, 0.3153], ["H", 0.3333, 0.5, 0.3153], ["H", 0.5, 0.8333, 0.3153], ["H", 0.6667, 0.6667, 0.3153], ["H", 0.6667, 0.1667, 0.3153], ["H", 0.8333, 0.5, 0.3153], ["H", 0.0, 0.8333, 0.3153], ["H", 1.0, 0.3333, 0.3153], ["Ga", 0.0042, 0.4989, 0.0006], ["Ga", 0.168, 0.823, 0.9971], ["Ga", 0.0006, 0.9989, 0.0009], ["Ga", 0.1644, 0.3277, 0.9994], ["Ga", 0.3344, 0.664, 0.0028], ["Ga", 0.3345, 0.1644, 0.0001], ["Ga", 0.4956, 0.4952, 0.0012], ["Ga", 0.6678, 0.8337, 0.0003], ["Ga", 0.5022, 0.9987, 0.9985], ["Ga", 0.6683, 0.3399, 0.9987], ["Ga", 0.8343, 0.6645, 0.9995], ["Ga", 0.831, 0.164, 0.0017], ["N", 0.1671, 0.6649, 0.0141], ["N", 0.3323, 0.9938, 0.0104], ["N", 0.1688, 0.1645, 0.0128], ["N", 0.3284, 0.4934, 0.0134], ["N", 0.5016, 0.8334, 0.013], ["N", 0.4994, 0.3308, 0.0128], ["N", 0.6651, 0.6644, 0.0116], ["N", 0.8344, 0.9977, 0.0136], ["N", 0.6641, 0.1701, 0.012], ["N", 0.8372, 0.4996, 0.0124], ["N", 0.004, 0.8314, 0.0108], ["N", 0.9994, 0.3295, 0.0124], ["Ga", 0.1663, 0.667, 0.0516], ["Ga", 0.333, 0.9982, 0.0501], ["Ga", 0.1674, 0.1669, 0.0512], ["Ga", 0.3322, 0.4985, 0.0516], ["Ga", 0.5006, 0.8341, 0.0513], ["Ga", 0.5002, 0.3326, 0.0511], ["Ga", 0.6666, 0.6667, 0.0508], ["Ga", 0.8336, 0.9996, 0.0516], ["Ga", 0.6657, 0.1675, 0.0507], ["Ga", 0.8338, 0.4995, 0.0509], ["Ga", 0.0013, 0.8329, 0.0503], ["Ga", 0.0004, 0.3332, 0.0511], ["N", 0.0, 0.5, 0.0638], ["N", 0.1667, 0.8333, 0.0638], ["N", 0.0, 0.0, 0.0638], ["N", 0.1667, 0.3333, 0.0638], ["N", 0.3333, 0.6667, 0.0638], ["N", 0.3333, 0.1667, 0.0638], ["N", 0.5, 0.5, 0.0638], ["N", 0.6667, 0.8333, 0.0638], ["N", 0.5, 0.0, 0.0638], ["N", 0.6667, 0.3333, 0.0638], ["N", 0.8333, 0.6667, 0.0638], ["N", 0.8333, 0.1667, 0.0638], ["Ga", 0.0, 0.5, 0.1023], ["Ga", 0.1667, 0.8333, 0.1023], ["Ga", 0.0, 0.0, 0.1023], ["Ga", 0.1667, 0.3333, 0.1023], ["Ga", 0.3333, 0.6667, 0.1023], ["Ga", 0.3333, 0.1667, 0.1023], ["Ga", 0.5, 0.5, 0.1023], ["Ga", 0.6667, 0.8333, 0.1023], ["Ga", 0.5, 0.0, 0.1023], ["Ga", 0.6667, 0.3333, 0.1023], ["Ga", 0.8333, 0.6667, 0.1023], ["Ga", 0.8333, 0.1667, 0.1023], ["N", 0.1667, 0.6667, 0.1149], ["N", 0.3333, 1.0, 0.1149], ["N", 0.1667, 0.1667, 0.1149], ["N", 0.3333, 0.5, 0.1149], ["N", 0.5, 0.8333, 0.1149], ["N", 0.5, 0.3333, 0.1149], ["N", 0.6667, 0.6667, 0.1149], ["N", 0.8333, 1.0, 0.1149], ["N", 0.6667, 0.1667, 0.1149], ["N", 0.8333, 0.5, 0.1149], ["N", 0.0, 0.8333, 0.1149], ["N", 1.0, 0.3333, 0.1149], ["Ga", 0.1667, 0.6667, 0.1535], ["Ga", 0.3333, 1.0, 0.1535], ["Ga", 0.1667, 0.1667, 0.1535], ["Ga", 0.3333, 0.5, 0.1535], ["Ga", 0.5, 0.8333, 0.1535], ["Ga", 0.5, 0.3333, 0.1535], ["Ga", 0.6667, 0.6667, 0.1535], ["Ga", 0.8333, 1.0, 0.1535], ["Ga", 0.6667, 0.1667, 0.1535], ["Ga", 0.8333, 0.5, 0.1535], ["Ga", 0.0, 0.8333, 0.1535], ["Ga", 1.0, 0.3333, 0.1535], ["N", 0.0, 0.5, 0.1661], ["N", 0.1667, 0.8333, 0.1661], ["N", 0.0, 0.0, 0.1661], ["N", 0.1667, 0.3333, 0.1661], ["N", 0.3333, 0.6667, 0.1661], ["N", 0.3333, 0.1667, 0.1661], ["N", 0.5, 0.5, 0.1661], ["N", 0.6667, 0.8333, 0.1661], ["N", 0.5, 0.0, 0.1661], ["N", 0.6667, 0.3333, 0.1661], ["N", 0.8333, 0.6667, 0.1661], ["N", 0.8333, 0.1667, 0.1661], ["Ga", 0.0, 0.5, 0.2046], ["Ga", 0.1667, 0.8333, 0.2046], ["Ga", 0.0, 0.0, 0.2046], ["Ga", 0.1667, 0.3333, 0.2046], ["Ga", 0.3333, 0.6667, 0.2046], ["Ga", 0.3333, 0.1667, 0.2046], ["Ga", 0.5, 0.5, 0.2046], ["Ga", 0.6667, 0.8333, 0.2046], ["Ga", 0.5, 0.0, 0.2046], ["Ga", 0.6667, 0.3333, 0.2046], ["Ga", 0.8333, 0.6667, 0.2046], ["Ga", 0.8333, 0.1667, 0.2046], ["N", 0.1667, 0.6667, 0.2172], ["N", 0.3333, 1.0, 0.2172], ["N", 0.1667, 0.1667, 0.2172], ["N", 0.3333, 0.5, 0.2172], ["N", 0.5, 0.8333, 0.2172], ["N", 0.5, 0.3333, 0.2172], ["N", 0.6667, 0.6667, 0.2172], ["N", 0.8333, 1.0, 0.2172], ["N", 0.6667, 0.1667, 0.2172], ["N", 0.8333, 0.5, 0.2172], ["N", 0.0, 0.8333, 0.2172], ["N", 1.0, 0.3333, 0.2172], ["H", 0.3333, 1.0, 0.2373], ["H", 0.1667, 0.1667, 0.2373], ["H", 0.3333, 0.5, 0.2373], ["H", 0.5, 0.8333, 0.2373], ["H", 0.6667, 0.6667, 0.2373], ["H", 0.6667, 0.1667, 0.2373], ["H", 0.8333, 0.5, 0.2373], ["H", 0.0, 0.8333, 0.2373], ["H", 1.0, 0.3333, 0.2373], ["P", 0.9605, 0.9951, 0.7535], ["P", 0.567, 0.3628, 0.8202], ["P", 0.2923, 0.3124, 0.8058], ["O", 0.8009, 0.1358, 0.9661], ["O", 0.627, 0.5568, 0.933], ["P", 0.1794, 0.6593, 0.5969], ["O", 0.3004, 0.1986, 0.7455], ["O", 0.9628, 0.1482, 0.9275], ["P", 0.43, 0.3069, 0.7265], ["O", 0.8392, 0.8961, 0.9095], ["O", 0.8117, 0.188, 0.6676], ["O", 0.0593, 0.844, 0.6986], ["O", 0.5602, 0.5883, 0.6872], ["O", 0.1486, 0.0873, 0.6761], ["O", 0.5574, 0.3543, 0.7445], ["O", 0.1974, 0.6097, 0.9248], ["O", 0.0879, 0.9076, 0.6483], ["O", 0.3176, 0.6848, 0.5846], ["O", 0.1792, 0.7726, 0.9611], ["O", 0.0955, 0.9963, 0.7645], ["O", 0.2423, 0.1544, 0.7962], ["O", 0.1579, 0.7831, 0.5899], ["O", 0.4331, 0.9968, 0.7196], ["O", 0.6982, 0.5141, 0.8105], ["O", 0.6101, 0.7889, 0.5876], ["O", 0.9177, 0.752, 0.8091], ["O", 0.1343, 0.2816, 0.963], ["O", 0.6981, 0.2441, 0.7288], ["O", 0.2995, 0.9686, 0.6754], ["O", 0.3655, 0.0803, 0.9173], ["O", 0.6514, 0.1704, 0.6287], ["P", 0.6214, 0.802, 0.6177], ["P", 0.1693, 0.1553, 0.597], ["O", 0.5351, 0.0191, 0.5896], ["O", 0.6774, 0.9661, 0.6226], ["O", 0.6999, 0.0146, 0.9241], ["P", 0.8161, 0.0109, 0.8035], ["P", 0.7298, 0.386, 0.7385], ["O", 0.9404, 0.1346, 0.8147], ["P", 0.3318, 0.1647, 0.934], ["O", 0.4669, 0.7486, 0.6294], ["P", 0.3168, 0.6854, 0.6917], ["O", 0.6688, 0.3571, 0.5867], ["O", 0.1514, 0.2773, 0.588], ["Ca", 0.8051, 0.7003, 0.7041], ["O", 0.6913, 0.341, 0.6636], ["Ca", 0.6456, 0.1681, 0.7736], ["O", 0.8556, 0.1069, 0.8836], ["O", 0.6658, 0.478, 0.6282], ["O", 0.6993, 0.7492, 0.6317], ["Ca", 0.0458, 0.2391, 0.8586], ["O", 0.7819, 0.404, 0.7665], ["O", 0.8988, 0.9216, 0.729], ["P", 0.6698, 0.488, 0.598], ["P", 0.4679, 0.475, 0.9375], ["P", 0.7932, 0.4906, 0.6479], ["O", 0.2419, 0.3369, 0.7779], ["P", 0.2811, 0.5609, 0.9034], ["O", 0.43, 0.842, 0.682], ["P", 0.6762, 0.0028, 0.9544], ["O", 0.8258, 0.6063, 0.6661], ["O", 0.0564, 0.5213, 0.5872], ["O", 0.4181, 0.3278, 0.9255], ["O", 0.6883, 0.0166, 0.7972], ["O", 0.1762, 0.1392, 0.9285], ["P", 0.6936, 0.2026, 0.6603], ["P", 0.8912, 0.8378, 0.8324], ["P", 0.8379, 0.6045, 0.8256], ["O", 0.8954, 0.4764, 0.6319], ["O", 0.8292, 0.5114, 0.9244], ["P", 0.8376, 0.027, 0.9085], ["O", 0.8514, 0.9559, 0.776], ["O", 0.4526, 0.3969, 0.8052], ["O", 0.391, 0.6424, 0.7126], ["O", 0.227, 0.3256, 0.8299], ["O", 0.5396, 0.9984, 0.9622], ["P", 0.5064, 0.59, 0.7139], ["O", 0.0418, 0.0162, 0.5882], ["O", 0.5628, 0.2469, 0.8045], ["O", 0.0035, 0.0156, 0.9645], ["O", 0.1778, 0.4177, 0.8939], ["O", 0.3063, 0.1678, 0.5873], ["O", 0.0507, 0.511, 0.9651], ["O", 0.6131, 0.6721, 0.734], ["O", 0.9294, 0.0248, 0.6454], ["O", 0.3071, 0.4823, 0.6231], ["O", 0.6743, 0.8699, 0.9644], ["P", 0.3262, 0.6087, 0.6354], ["O", 0.2104, 0.6541, 0.6272], ["P", 0.1907, 0.1733, 0.767], ["O", 0.3989, 0.4325, 0.7246], ["O", 0.1836, 0.6698, 0.6993], ["P", 0.7509, 0.5262, 0.9458], ["O", 0.42, 0.2373, 0.7016], ["O", 0.0509, 0.1647, 0.7535], ["O", 0.7988, 0.1614, 0.5901], ["O", 0.312, 0.5997, 0.666], ["O", 0.5473, 0.0916, 0.673], ["P", 0.6669, 0.0815, 0.6067], ["P", 0.0678, 0.0444, 0.6482], ["O", 0.6644, 0.3958, 0.9641], ["O", 0.3423, 0.1596, 0.964], ["O", 0.4354, 0.4642, 0.9666], ["P", 0.1475, 0.9395, 0.6783], ["O", 0.5503, 0.3579, 0.8487], ["O", 0.0111, 0.9583, 0.8441], ["O", 0.3685, 0.68, 0.8867], ["O", 0.8059, 0.6935, 0.8481], ["O", 0.3173, 0.6501, 0.9669], ["O", 0.8296, 0.6569, 0.9637], ["O", 0.9163, 0.5373, 0.8329], ["O", 0.18, 0.152, 0.6279], ["O", 0.7778, 0.8723, 0.8208], ["P", 0.0671, 0.1458, 0.9473], ["O", 0.5375, 0.4887, 0.5886], ["P", 0.1848, 0.6383, 0.9543], ["P", 0.4321, 0.9815, 0.6914], ["O", 0.801, 0.6218, 0.5881], ["O", 0.3954, 0.5428, 0.9234], ["O", 0.7892, 0.5094, 0.7208]]}, "structure_after_r2scan": {"lattice_angstrom": [[9.567, 5.524, 0.0], [-9.567, 5.524, 0.0], [0.0, 0.0, 50.766]], "sites_fractional": [["Ga", 0.0041, 0.5022, 0.5523], ["Ga", 0.167, 0.8295, 0.5535], ["Ga", 0.0033, 0.0016, 0.5524], ["Ga", 0.1672, 0.331, 0.5523], ["Ga", 0.335, 0.6689, 0.5497], ["Ga", 0.3341, 0.1681, 0.5513], ["Ga", 0.503, 0.5001, 0.5532], ["Ga", 0.6632, 0.8302, 0.5533], ["Ga", 0.5037, 0.0033, 0.5534], ["Ga", 0.6683, 0.337, 0.5519], ["Ga", 0.8327, 0.665, 0.5527], ["Ga", 0.8306, 0.1675, 0.5537], ["N", 0.1668, 0.6674, 0.5381], ["N", 0.3339, 0.9985, 0.5415], ["N", 0.1669, 0.1661, 0.5383], ["N", 0.3354, 0.499, 0.5408], ["N", 0.5025, 0.838, 0.5396], ["N", 0.5001, 0.3333, 0.5394], ["N", 0.6674, 0.6683, 0.5398], ["N", 0.8329, 0.9998, 0.5419], ["N", 0.6676, 0.1699, 0.5399], ["N", 0.8379, 0.5014, 0.5397], ["N", 0.0009, 0.8326, 0.5413], ["N", 0.9995, 0.3315, 0.5411], ["Ga", 0.166, 0.6669, 0.5007], ["Ga", 0.3335, 0.9993, 0.5021], ["Ga", 0.1667, 0.1666, 0.5008], ["Ga", 0.3339, 0.4992, 0.5017], ["Ga", 0.501, 0.8348, 0.5014], ["Ga", 0.5001, 0.3336, 0.5013], ["Ga", 0.6667, 0.667, 0.5016], ["Ga", 0.8331, 0.9999, 0.5023], ["Ga", 0.6667, 0.1673, 0.5016], ["Ga", 0.8343, 0.5004, 0.5015], ["Ga", 0.0002, 0.8329, 0.5021], ["Ga", 0.9997, 0.3331, 0.502], ["N", 0.0, 0.5, 0.4889], ["N", 0.1667, 0.8333, 0.4889], ["N", 0.0, 0.0, 0.4889], ["N", 0.1667, 0.3333, 0.4889], ["N", 0.3333, 0.6667, 0.4889], ["N", 0.3333, 0.1667, 0.4889], ["N", 0.5, 0.5, 0.4889], ["N", 0.6667, 0.8333, 0.4889], ["N", 0.5, 0.0, 0.4889], ["N", 0.6667, 0.3333, 0.4889], ["N", 0.8333, 0.6667, 0.4889], ["N", 0.8333, 0.1667, 0.4889], ["Ga", 0.0, 0.5, 0.4504], ["Ga", 0.1667, 0.8333, 0.4504], ["Ga", 0.0, 0.0, 0.4504], ["Ga", 0.1667, 0.3333, 0.4504], ["Ga", 0.3333, 0.6667, 0.4504], ["Ga", 0.3333, 0.1667, 0.4504], ["Ga", 0.5, 0.5, 0.4504], ["Ga", 0.6667, 0.8333, 0.4504], ["Ga", 0.5, 0.0, 0.4504], ["Ga", 0.6667, 0.3333, 0.4504], ["Ga", 0.8333, 0.6667, 0.4504], ["Ga", 0.8333, 0.1667, 0.4504], ["N", 0.1667, 0.6667, 0.4378], ["N", 0.3333, 1.0, 0.4378], ["N", 0.1667, 0.1667, 0.4378], ["N", 0.3333, 0.5, 0.4378], ["N", 0.5, 0.8333, 0.4378], ["N", 0.5, 0.3333, 0.4378], ["N", 0.6667, 0.6667, 0.4378], ["N", 0.8333, 1.0, 0.4378], ["N", 0.6667, 0.1667, 0.4378], ["N", 0.8333, 0.5, 0.4378], ["N", 0.0, 0.8333, 0.4378], ["N", 1.0, 0.3333, 0.4378], ["Ga", 0.1667, 0.6667, 0.3992], ["Ga", 0.3333, 1.0, 0.3992], ["Ga", 0.1667, 0.1667, 0.3992], ["Ga", 0.3333, 0.5, 0.3992], ["Ga", 0.5, 0.8333, 0.3992], ["Ga", 0.5, 0.3333, 0.3992], ["Ga", 0.6667, 0.6667, 0.3992], ["Ga", 0.8333, 1.0, 0.3992], ["Ga", 0.6667, 0.1667, 0.3992], ["Ga", 0.8333, 0.5, 0.3992], ["Ga", 0.0, 0.8333, 0.3992], ["Ga", 1.0, 0.3333, 0.3992], ["N", 0.0, 0.5, 0.3866], ["N", 0.1667, 0.8333, 0.3866], ["N", 0.0, 0.0, 0.3866], ["N", 0.1667, 0.3333, 0.3866], ["N", 0.3333, 0.6667, 0.3866], ["N", 0.3333, 0.1667, 0.3866], ["N", 0.5, 0.5, 0.3866], ["N", 0.6667, 0.8333, 0.3866], ["N", 0.5, 0.0, 0.3866], ["N", 0.6667, 0.3333, 0.3866], ["N", 0.8333, 0.6667, 0.3866], ["N", 0.8333, 0.1667, 0.3866], ["Ga", 0.0, 0.5, 0.348], ["Ga", 0.1667, 0.8333, 0.348], ["Ga", 0.0, 0.0, 0.348], ["Ga", 0.1667, 0.3333, 0.348], ["Ga", 0.3333, 0.6667, 0.348], ["Ga", 0.3333, 0.1667, 0.348], ["Ga", 0.5, 0.5, 0.348], ["Ga", 0.6667, 0.8333, 0.348], ["Ga", 0.5, 0.0, 0.348], ["Ga", 0.6667, 0.3333, 0.348], ["Ga", 0.8333, 0.6667, 0.348], ["Ga", 0.8333, 0.1667, 0.348], ["N", 0.1667, 0.6667, 0.3354], ["N", 0.3333, 1.0, 0.3354], ["N", 0.1667, 0.1667, 0.3354], ["N", 0.3333, 0.5, 0.3354], ["N", 0.5, 0.8333, 0.3354], ["N", 0.5, 0.3333, 0.3354], ["N", 0.6667, 0.6667, 0.3354], ["N", 0.8333, 1.0, 0.3354], ["N", 0.6667, 0.1667, 0.3354], ["N", 0.8333, 0.5, 0.3354], ["N", 0.0, 0.8333, 0.3354], ["N", 1.0, 0.3333, 0.3354], ["H", 0.3333, 1.0, 0.3153], ["H", 0.1667, 0.1667, 0.3153], ["H", 0.3333, 0.5, 0.3153], ["H", 0.5, 0.8333, 0.3153], ["H", 0.6667, 0.6667, 0.3153], ["H", 0.6667, 0.1667, 0.3153], ["H", 0.8333, 0.5, 0.3153], ["H", 0.0, 0.8333, 0.3153], ["H", 1.0, 0.3333, 0.3153], ["Ga", 0.005, 0.5004, 0.0005], ["Ga", 0.1677, 0.8248, 0.9973], ["Ga", 0.0002, 0.0006, 0.0007], ["Ga", 0.1645, 0.3286, 0.9993], ["Ga", 0.3343, 0.6654, 0.0028], ["Ga", 0.334, 0.1662, 0.0002], ["Ga", 0.496, 0.4969, 0.0008], ["Ga", 0.6674, 0.836, 0.9999], ["Ga", 0.5015, 0.0003, 0.9991], ["Ga", 0.6677, 0.3406, 0.9988], ["Ga", 0.8336, 0.6651, 0.9991], ["Ga", 0.8304, 0.1657, 0.0022], ["N", 0.1673, 0.6665, 0.0143], ["N", 0.3318, 0.9957, 0.0107], ["N", 0.1681, 0.1655, 0.013], ["N", 0.3286, 0.4946, 0.0133], ["N", 0.5014, 0.8347, 0.0132], ["N", 0.4992, 0.3326, 0.0129], ["N", 0.6654, 0.6666, 0.0115], ["N", 0.834, 0.999, 0.0137], ["N", 0.6635, 0.1715, 0.0125], ["N", 0.8376, 0.5009, 0.0124], ["N", 0.0031, 0.8326, 0.0107], ["N", 0.9999, 0.3311, 0.0125], ["Ga", 0.1663, 0.6671, 0.0517], ["Ga", 0.3328, 0.9985, 0.0501], ["Ga", 0.1671, 0.167, 0.0511], ["Ga", 0.3321, 0.4986, 0.0514], ["Ga", 0.5007, 0.8342, 0.0513], ["Ga", 0.5001, 0.333, 0.0511], ["Ga", 0.6666, 0.667, 0.0506], ["Ga", 0.8334, 0.9996, 0.0515], ["Ga", 0.6655, 0.1678, 0.0509], ["Ga", 0.8339, 0.4998, 0.0507], ["Ga", 0.0011, 0.833, 0.0501], ["Ga", 0.0006, 0.3335, 0.051], ["N", 0.0, 0.5, 0.0638], ["N", 0.1667, 0.8333, 0.0638], ["N", 0.0, 0.0, 0.0638], ["N", 0.1667, 0.3333, 0.0638], ["N", 0.3333, 0.6667, 0.0638], ["N", 0.3333, 0.1667, 0.0638], ["N", 0.5, 0.5, 0.0638], ["N", 0.6667, 0.8333, 0.0638], ["N", 0.5, 0.0, 0.0638], ["N", 0.6667, 0.3333, 0.0638], ["N", 0.8333, 0.6667, 0.0638], ["N", 0.8333, 0.1667, 0.0638], ["Ga", 0.0, 0.5, 0.1023], ["Ga", 0.1667, 0.8333, 0.1023], ["Ga", 0.0, 0.0, 0.1023], ["Ga", 0.1667, 0.3333, 0.1023], ["Ga", 0.3333, 0.6667, 0.1023], ["Ga", 0.3333, 0.1667, 0.1023], ["Ga", 0.5, 0.5, 0.1023], ["Ga", 0.6667, 0.8333, 0.1023], ["Ga", 0.5, 0.0, 0.1023], ["Ga", 0.6667, 0.3333, 0.1023], ["Ga", 0.8333, 0.6667, 0.1023], ["Ga", 0.8333, 0.1667, 0.1023], ["N", 0.1667, 0.6667, 0.1149], ["N", 0.3333, 1.0, 0.1149], ["N", 0.1667, 0.1667, 0.1149], ["N", 0.3333, 0.5, 0.1149], ["N", 0.5, 0.8333, 0.1149], ["N", 0.5, 0.3333, 0.1149], ["N", 0.6667, 0.6667, 0.1149], ["N", 0.8333, 1.0, 0.1149], ["N", 0.6667, 0.1667, 0.1149], ["N", 0.8333, 0.5, 0.1149], ["N", 0.0, 0.8333, 0.1149], ["N", 1.0, 0.3333, 0.1149], ["Ga", 0.1667, 0.6667, 0.1535], ["Ga", 0.3333, 1.0, 0.1535], ["Ga", 0.1667, 0.1667, 0.1535], ["Ga", 0.3333, 0.5, 0.1535], ["Ga", 0.5, 0.8333, 0.1535], ["Ga", 0.5, 0.3333, 0.1535], ["Ga", 0.6667, 0.6667, 0.1535], ["Ga", 0.8333, 1.0, 0.1535], ["Ga", 0.6667, 0.1667, 0.1535], ["Ga", 0.8333, 0.5, 0.1535], ["Ga", 0.0, 0.8333, 0.1535], ["Ga", 1.0, 0.3333, 0.1535], ["N", 0.0, 0.5, 0.1661], ["N", 0.1667, 0.8333, 0.1661], ["N", 0.0, 0.0, 0.1661], ["N", 0.1667, 0.3333, 0.1661], ["N", 0.3333, 0.6667, 0.1661], ["N", 0.3333, 0.1667, 0.1661], ["N", 0.5, 0.5, 0.1661], ["N", 0.6667, 0.8333, 0.1661], ["N", 0.5, 0.0, 0.1661], ["N", 0.6667, 0.3333, 0.1661], ["N", 0.8333, 0.6667, 0.1661], ["N", 0.8333, 0.1667, 0.1661], ["Ga", 0.0, 0.5, 0.2046], ["Ga", 0.1667, 0.8333, 0.2046], ["Ga", 0.0, 0.0, 0.2046], ["Ga", 0.1667, 0.3333, 0.2046], ["Ga", 0.3333, 0.6667, 0.2046], ["Ga", 0.3333, 0.1667, 0.2046], ["Ga", 0.5, 0.5, 0.2046], ["Ga", 0.6667, 0.8333, 0.2046], ["Ga", 0.5, 0.0, 0.2046], ["Ga", 0.6667, 0.3333, 0.2046], ["Ga", 0.8333, 0.6667, 0.2046], ["Ga", 0.8333, 0.1667, 0.2046], ["N", 0.1667, 0.6667, 0.2172], ["N", 0.3333, 1.0, 0.2172], ["N", 0.1667, 0.1667, 0.2172], ["N", 0.3333, 0.5, 0.2172], ["N", 0.5, 0.8333, 0.2172], ["N", 0.5, 0.3333, 0.2172], ["N", 0.6667, 0.6667, 0.2172], ["N", 0.8333, 1.0, 0.2172], ["N", 0.6667, 0.1667, 0.2172], ["N", 0.8333, 0.5, 0.2172], ["N", 0.0, 0.8333, 0.2172], ["N", 1.0, 0.3333, 0.2172], ["H", 0.3333, 1.0, 0.2373], ["H", 0.1667, 0.1667, 0.2373], ["H", 0.3333, 0.5, 0.2373], ["H", 0.5, 0.8333, 0.2373], ["H", 0.6667, 0.6667, 0.2373], ["H", 0.6667, 0.1667, 0.2373], ["H", 0.8333, 0.5, 0.2373], ["H", 0.0, 0.8333, 0.2373], ["H", 1.0, 0.3333, 0.2373], ["P", 0.9516, 0.0317, 0.7591], ["P", 0.5585, 0.4242, 0.8309], ["P", 0.2992, 0.3645, 0.8068], ["O", 0.7981, 0.1421, 0.9668], ["O", 0.628, 0.5548, 0.9321], ["P", 0.1797, 0.6625, 0.5973], ["O", 0.2748, 0.2396, 0.744], ["O", 0.9599, 0.1568, 0.9281], ["P", 0.4123, 0.3516, 0.7276], ["O", 0.8296, 0.91, 0.9088], ["O", 0.7643, 0.1728, 0.6725], ["O", 0.0394, 0.8799, 0.7012], ["O", 0.559, 0.6417, 0.6896], ["O", 0.1303, 0.1193, 0.6763], ["O", 0.5279, 0.4001, 0.7485], ["O", 0.2021, 0.6207, 0.9248], ["O", 0.0433, 0.9283, 0.6504], ["O", 0.3144, 0.6786, 0.585], ["O", 0.177, 0.7757, 0.9615], ["O", 0.0936, 0.0397, 0.7671], ["O", 0.2448, 0.2038, 0.7975], ["O", 0.1651, 0.79, 0.5898], ["O", 0.4191, 0.0316, 0.7154], ["O", 0.6948, 0.5781, 0.8243], ["O", 0.6112, 0.8074, 0.5882], ["O", 0.9279, 0.8025, 0.8235], ["O", 0.1357, 0.2844, 0.9631], ["O", 0.6708, 0.2785, 0.7442], ["O", 0.2662, 0.9881, 0.6733], ["O", 0.3683, 0.0892, 0.9184], ["O", 0.664, 0.1983, 0.6278], ["P", 0.6224, 0.8189, 0.6184], ["P", 0.1746, 0.165, 0.5972], ["O", 0.534, 0.038, 0.5898], ["O", 0.6636, 0.9789, 0.6239], ["O", 0.6953, 0.0287, 0.9246], ["P", 0.823, 0.0536, 0.8095], ["P", 0.696, 0.4255, 0.7475], ["O", 0.9534, 0.1783, 0.8186], ["P", 0.3277, 0.1712, 0.9342], ["O", 0.4669, 0.7525, 0.6301], ["P", 0.3055, 0.7183, 0.6909], ["O", 0.6714, 0.3705, 0.5875], ["O", 0.1618, 0.2899, 0.588], ["Ca", 0.7905, 0.7242, 0.7088], ["O", 0.6927, 0.3614, 0.664], ["Ca", 0.6753, 0.249, 0.7888], ["O", 0.8522, 0.1295, 0.8844], ["O", 0.6656, 0.4973, 0.6287], ["O", 0.7132, 0.7797, 0.6317], ["Ca", 0.0594, 0.256, 0.8609], ["O", 0.7462, 0.4729, 0.7752], ["O", 0.8837, 0.9577, 0.735], ["P", 0.6715, 0.5016, 0.5986], ["P", 0.4691, 0.4833, 0.9369], ["P", 0.7914, 0.5163, 0.6502], ["O", 0.2503, 0.3878, 0.7787], ["P", 0.2819, 0.5657, 0.9033], ["O", 0.4084, 0.8706, 0.6781], ["P", 0.6732, 0.0108, 0.9547], ["O", 0.8079, 0.6223, 0.6694], ["O", 0.0518, 0.5269, 0.588], ["O", 0.4065, 0.3334, 0.9254], ["O", 0.6979, 0.0653, 0.8042], ["O", 0.1697, 0.1372, 0.9284], ["P", 0.6728, 0.2142, 0.6604], ["P", 0.8946, 0.8949, 0.8438], ["P", 0.8324, 0.6586, 0.8405], ["O", 0.9022, 0.5151, 0.6345], ["O", 0.8268, 0.5024, 0.925], ["P", 0.8323, 0.043, 0.908], ["O", 0.8499, 0.9845, 0.7832], ["O", 0.4602, 0.442, 0.8076], ["O", 0.3869, 0.6963, 0.7134], ["O", 0.2314, 0.3784, 0.8304], ["O", 0.5364, 0.0049, 0.9629], ["P", 0.4965, 0.6361, 0.7158], ["O", 0.0452, 0.0273, 0.5884], ["O", 0.5829, 0.312, 0.8208], ["O", 0.9983, 0.0197, 0.9646], ["O", 0.1796, 0.4174, 0.897], ["O", 0.3099, 0.173, 0.5875], ["O", 0.0542, 0.5145, 0.9652], ["O", 0.5965, 0.7072, 0.7374], ["O", 0.9369, 0.0951, 0.6414], ["O", 0.3032, 0.4853, 0.6273], ["O", 0.6716, 0.8772, 0.9643], ["P", 0.325, 0.6169, 0.6374], ["O", 0.2105, 0.6613, 0.6274], ["P", 0.1843, 0.2179, 0.769], ["O", 0.381, 0.4771, 0.724], ["O", 0.1686, 0.6975, 0.6969], ["P", 0.7479, 0.5227, 0.9456], ["O", 0.4178, 0.2878, 0.7029], ["O", 0.0347, 0.2027, 0.7602], ["O", 0.7977, 0.1662, 0.59], ["O", 0.3095, 0.6219, 0.6677], ["O", 0.5098, 0.1169, 0.6666], ["P", 0.6658, 0.0969, 0.607], ["P", 0.056, 0.0809, 0.6479], ["O", 0.6586, 0.3953, 0.9645], ["O", 0.3364, 0.1687, 0.9642], ["O", 0.4405, 0.4769, 0.9662], ["P", 0.1185, 0.9661, 0.6791], ["O", 0.5051, 0.4225, 0.8573], ["O", 0.013, 0.0193, 0.8553], ["O", 0.3575, 0.6786, 0.8848], ["O", 0.805, 0.7582, 0.8611], ["O", 0.32, 0.6584, 0.967], ["O", 0.8278, 0.6542, 0.9634], ["O", 0.8972, 0.5819, 0.8502], ["O", 0.1851, 0.1631, 0.6279], ["O", 0.7848, 0.9245, 0.8295], ["P", 0.0634, 0.1493, 0.9471], ["O", 0.5381, 0.4999, 0.5887], ["P", 0.1866, 0.6438, 0.9542], ["P", 0.4067, 0.0082, 0.6874], ["O", 0.8023, 0.6345, 0.5883], ["O", 0.4059, 0.5607, 0.923], ["O", 0.7628, 0.5296, 0.7257]]}, "definitions": "The barrier for holes is the channel's valence edge less the insulator's, and that for electrons is the insulator's conduction edge less the channel's. By our own rule, the glass's valence edge passes over one filled level for every 20 anions, which in oxides usually puts it 0.2 to 0.7 eV under the highest, and with nitrogen can put it further. Its conduction edge passes over up to as many empty levels that are spread over fewer than ten atoms.", "run_times": ["r²SCAN and HSE06 on the channel's crystal (4 atoms): 11 s on 16 vCPUs (Intel Xeon).", "melt, quench and vibrations of the glass with PET-MAD, 6 runs (111 atoms): 1,485 to 1,646 s each on 4 vCPUs (Intel Xeon).", "r²SCAN relaxation of the glass in the DFT code, 6 runs (111 atoms): 611 to 1,165 s each on 16 vCPUs (Intel Xeon).", "levels of the glass in the DFT code, once with HSE06 and twice with dielectric-dependent PBE0, 6 runs (111 atoms): 354 to 525 s each on 16 vCPUs (Intel Xeon).", "melt and quench of the insulator on the channel with PET-MAD, 10 runs (288 atoms): 672 to 2,153 s each on 16 vCPUs (AMD EPYC, Intel Xeon).", "r²SCAN relaxation of the stack in the DFT code, 10 runs (378 atoms): 727 to 1,660 s each on 16 vCPUs (Intel Xeon)."]}